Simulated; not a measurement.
{"formula": "Zr2NbPd9", "space_group": "P4/mmm", "property": "electric field gradients and quadrupole couplings", "method": {"name": "r²SCAN", "program": "dft", "known_error": "In our tests on 74 crystals, none a known magnet or with a U, 83 quadrupole couplings lay typically 10% from the measured ones, but small ones can be far off, and in four salts with nearly degenerate d orbitals Fe's Mössbauer splittings were mostly 1.6 to 3 times too large."}, "notes": ["The gradients are those of the magnetic state, whose order, uneven filling of the orbitals or slight distortion can give a site a gradient or an asymmetry that the structure's symmetry forbids.", "The remaining notes are on the crystal's structure and ground state.", "r²SCAN can give a metal moments that are too large, or that the real one lacks, and can choose the wrong order."], "caution": "Some of these results are doubtful; see the notes after them.", "values": {"sites": null}, "structure": {"cell": {"a": 3.982, "c": 11.954}, "sites": [["Zr", "2g", 0, 0, 0.3318], ["Nb", "1a", 0, 0, 0], ["Pd", "1c", 0.5, 0.5, 0], ["Pd", "2e", 0, 0.5, 0.5], ["Pd", "2h", 0.5, 0.5, 0.3322], ["Pd", "4i", 0, 0.5, 0.1647]], "relaxed_in": "r²SCAN", "starting_structure": "a calculated one from the Alexandria database"}, "ground_state": {"method": "r²SCAN", "program": "dft", "energy_above_hull_meV_per_atom": 74, "magnetic_order": "ferromagnetic", "kind_of_order_is_decided_in_this_method": false}, "notes_on_the_results": {"notes": ["The gradients are for atoms at rest. Vzz is the tensor's principal value of largest size, in 10²¹ V/m², and η its asymmetry. C_Q is the size of eQVzz/h, for ⁹³Nb, which has spin 9/2 and Q = −320 mb (Stone, IAEA, INDC(NDS)-0833, 2021). A site's number counts its element's sites in the structure's order. None is given as a value, since a gradient at Nb didn't settle.", "The gradient at Nb didn't settle, since its Vzz of about −0.16 changes by 0.06 on a coarser mesh of k-points.", "Vzz at other sites: Zr −0.46, Pd1 −4.87, Pd2 −8.91, Pd3 −9.69, Pd4 −7.54.", "At another element's site that isn't called unsure, a coarser mesh of k-points may change the gradient by up to a quarter, or by 0.04 × 10²¹ V/m² where it is small.", "The remaining notes are on the crystal's structure and ground state.", "The magnetic order is undecided, since the lowest states are too close to rank with confidence."]}, "run_times": {"this_property": ["r²SCAN single point with electric field gradients, 2 runs (12 atoms, spin-polarised): 54 s (486 k-points) and 71 s (972 k-points) on 16 vCPUs."]}}